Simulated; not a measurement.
{"material": "amorphous SiO₂/largely crystalline HfO₂ with an oxide layer of 75% Ca and 25% Na", "family": "dipole layers between amorphous silica and largely crystalline hafnia", "design": {"dopant": "Ca", "codopant": "Na", "share": 25}, "added_cations_1e14_per_cm2": {"Ca": 5.44, "Na": 1.81}, "method": "Learned potentials made this structure. NEP89 quenched the two films, and PET-MAD relaxed them, and then, with every mass set to 25 u, melted the middle of the stack at 5000 K, held it at 3200 K for 4.5 ps, cooled it to 1400 K in 9 ps and then to 100 K, and relaxed it. r²SCAN at 500 eV (PAW, Γ point, dipole correction) then relaxed it for up to 12 steps, towards 0.12 eV/Å. Atoms tagged 0 stayed where the potentials put them, and those tagged 2 moved as one body. The undoped stacks' and crystalline oxides' values were calculated beforehand in the DFT code, with the same PAW files. A threshold shift is the vacuum step of a blank, which is the same stack with a layer of HfO₂, less this stack's.", "check_against_measurements": "This method missed its check: for six elements, differences between mean shifts were 0.32 V off, where 0.25 was allowed and predicting no change gives 0.44. That supports a large change's direction, and not its size. The other quantities are unchecked. No measured shift was compared for Ca. No measured shift was compared for Na.", "limits": "There is no silicon channel, gate metal or fixed charge, and the layer was put at the interface by hand. The potentials have no explicit long-range electrostatics. PET-MAD's energies favour large dipoles more than r²SCAN's do, so it probably exaggerates differences between layers. The slab's free faces can set its gap. The melt's height is fixed by an assumed volume for each oxide, which the added thickness mostly repeats.", "note": "This is one small glass. Its step scatters from glass to glass by 0.6 to 1.2 V, depending on the layer, so only the mean of many is a prediction. A state's shares are as the DFT code divides it among the atoms, and another division would give other shares.", "zero_of_the_shifts": "The blank only adds HfO₂ to HfO₂, which should shift nothing, yet its vacuum step lies 0.26 ± 0.05 V from that of the stack with no layer, for an unknown cause. So the zero of these shifts is unsure by about that much, and those from the blank were mostly more negative than the measured ones.", "threshold_shift_of_all_cells_V": {"mean": -1.138, "standard_error": 0.086, "cells": 128, "mean_from_the_stack_with_no_layer": -0.874}, "r2SCAN": {"vacuum_step_hafnia_less_silica_eV": -1.151, "slab_gap_eV": 4.161, "highest_filled_state_shares": {"O": 0.94, "Si": 0.04, "Hf": 0.0, "Na": 0.0, "Ca": 0.02}, "lowest_empty_state_shares": {"O": 0.39, "Si": 0.0, "Hf": 0.61, "Na": 0.0, "Ca": 0.0}, "threshold_shift_V": -0.277, "largest_force_left_eV_per_angstrom": 0.107, "dopants": {"Ca": {"effective_coordination_number": 4.64, "oxygen_bond_angstrom": 2.311, "share_of_its_oxygens_on_Si": 0.71, "share_of_its_oxygens_on_Hf": 0.54}, "Na": {"effective_coordination_number": 4.41, "oxygen_bond_angstrom": 2.498, "share_of_its_oxygens_on_Si": 1.0, "share_of_its_oxygens_on_Hf": 0.0}}, "Si_O_Si_bridges": 39, "oxygens_on_one_Si": 18, "O_O_bonds": 0}, "structure_from_the_learned_potentials": {"cell_angstrom": [10.5, 10.5, 29.0], "elements": "O Si Si Si O O O Si O O O Si Si O Si O Si Si Si O Si O O Si O O O Si Si O O O O O Si O O Si O O Si O O O O Si O O Si O O O O Si O Si O O O Si Si O O Si O O O O O O O O O O O O O O O Hf O O O Hf O O O Hf O O Hf O Hf O O O O Hf O O O Hf O O Hf O O Hf Hf Hf O O O Hf O Hf O O O O O Hf Hf Hf Hf O O O Hf Hf O O Hf O O O Hf Hf Hf O Hf O O O Na Na Ca O Ca Ca Ca O O O Ca Ca O O O", "tags": "001111000001101110010001101001100011101001111100110101001111100011011110122121111112121212212111211222211221211221212212121221111222122211212221111111111111111", "positions_angstrom": [[3.377, 3.662, 6.084], [4.443, 4.417, 7.067], [6.822, 6.118, 9.284], [5.534, 1.558, 14.697], [0.125, 4.762, 14.191], [4.775, 4.728, 13.301], [4.053, 10.207, 8.532], [3.452, 9.07, 7.529], [10.32, 10.194, 5.897], [0.429, 7.787, 7.18], [9.6, 4.135, 7.395], [1.828, 8.864, 13.834], [5.073, 0.403, 9.649], [0.727, 4.237, 5.44], [10.166, 4.703, 12.707], [5.465, 1.976, 9.331], [0.542, 7.203, 11.537], [1.226, 7.245, 8.529], [0.24, 4.218, 8.514], [5.287, 2.081, 13.144], [5.361, 7.169, 7.012], [0.87, 9.965, 8.352], [9.397, 2.346, 5.406], [8.139, 6.797, 12.094], [0.471, 1.461, 10.301], [4.699, 8.564, 6.625], [8.317, 1.876, 10.674], [9.644, 3.925, 5.808], [10.428, 0.563, 9.027], [1.612, 7.888, 12.554], [9.185, 10.231, 9.64], [4.219, 6.012, 6.945], [7.773, 5.666, 8.039], [6.551, 6.678, 6.02], [0.1, 9.677, 16.056], [10.07, 3.084, 12.287], [10.006, 3.811, 9.857], [0.819, 9.331, 6.852], [6.259, 8.214, 15.617], [2.749, 7.837, 8.367], [1.814, 3.294, 6.286], [0.623, 5.58, 11.687], [2.809, 2.848, 13.232], [0.443, 8.645, 14.813], [8.258, 6.13, 16.155], [4.269, 3.356, 12.737], [6.019, 4.172, 6.675], [0.948, 5.666, 8.625], [7.92, 0.22, 10.565], [6.602, 10.292, 9.673], [9.992, 1.498, 7.774], [9.564, 7.629, 12.034], [1.41, 1.772, 5.876], [5.065, 3.486, 9.765], [2.364, 9.515, 6.401], [7.235, 5.285, 6.53], [2.032, 10.387, 13.436], [1.161, 0.376, 16.061], [0.782, 7.728, 10.025], [9.778, 2.544, 10.808], [6.814, 6.827, 16.251], [4.112, 3.984, 8.592], [5.928, 7.349, 8.54], [10.37, 1.303, 6.192], [6.159, 4.712, 9.865], [0.43, 9.101, 17.549], [1.483, 3.366, 7.884], [7.754, 10.181, 12.027], [4.338, 0.118, 11.024], [8.603, 5.236, 12.451], [4.18, 3.299, 11.096], [8.346, 4.826, 5.413], [10.296, 1.305, 18.076], [3.374, 5.397, 21.776], [10.372, 0.146, 21.773], [8.556, 1.482, 19.935], [6.872, 7.924, 21.586], [8.693, 4.059, 19.817], [3.977, 7.447, 17.685], [3.486, 8.407, 19.477], [5.118, 6.816, 19.954], [1.616, 1.494, 19.942], [3.453, 9.838, 17.666], [10.373, 3.923, 23.162], [1.675, 9.382, 19.666], [8.621, 2.629, 23.533], [1.457, 3.984, 19.736], [1.623, 1.26, 22.056], [3.035, 8.259, 14.768], [5.122, 7.882, 23.542], [3.374, 3.922, 23.159], [3.547, 4.591, 18.452], [5.124, 1.259, 22.056], [8.754, 9.335, 19.337], [1.723, 6.823, 19.782], [7.242, 1.944, 17.766], [3.371, 2.67, 21.572], [8.409, 0.349, 17.924], [5.092, 2.114, 19.707], [1.627, 5.069, 23.593], [3.373, 0.144, 21.77], [8.623, 6.515, 22.073], [1.622, 2.629, 23.527], [1.965, 5.574, 16.405], [1.443, 5.405, 18.246], [8.623, 10.326, 23.59], [10.374, 5.399, 21.78], [6.821, 8.494, 19.471], [10.372, 9.179, 23.168], [1.641, 0.333, 18.164], [5.544, 5.804, 16.207], [5.123, 2.628, 23.528], [10.365, 2.674, 21.575], [8.603, 5.521, 18.36], [5.123, 5.068, 23.592], [10.461, 8.146, 19.42], [10.364, 7.926, 21.587], [8.62, 7.883, 23.548], [2.884, 1.92, 17.75], [6.872, 2.672, 21.573], [6.888, 7.109, 17.936], [8.622, 1.262, 22.058], [7.032, 2.866, 19.507], [5.125, 6.511, 22.07], [6.874, 3.921, 23.161], [6.654, 9.84, 17.928], [5.091, 9.419, 19.928], [10.304, 6.712, 17.99], [4.339, 8.826, 16.106], [3.373, 9.177, 23.165], [6.875, 5.397, 21.778], [1.624, 10.324, 23.587], [10.289, 2.815, 19.438], [5.122, 10.324, 23.588], [1.62, 7.883, 23.54], [8.625, 5.07, 23.594], [5.081, 5.783, 18.234], [3.153, 2.873, 19.484], [6.873, 9.177, 23.168], [10.222, 4.246, 17.873], [1.623, 6.512, 22.07], [6.874, 0.144, 21.773], [3.371, 7.922, 21.585], [8.646, 6.816, 19.929], [5.825, 8.737, 11.569], [7.578, 2.949, 13.201], [3.758, 4.816, 15.216], [9.03, 10.03, 16.073], [5.107, 1.088, 17.564], [7.653, 9.584, 14.156], [2.617, 1.576, 15.036], [7.169, 7.53, 13.084], [4.712, 2.589, 15.657], [7.532, 6.812, 10.544], [2.539, 1.142, 11.681], [0.006, 6.348, 15.568], [7.073, 1.231, 14.804], [4.708, 0.129, 15.187], [6.665, 4.576, 18.484]]}, "structure_after_r2SCAN": {"cell_angstrom": [10.5, 10.5, 29.0], "elements": "O Si Si Si O O O Si O O O Si Si O Si O Si Si Si O Si O O Si O O O Si Si O O O O O Si O O Si O O Si O O O O Si O O Si O O O O Si O Si O O O Si Si O O Si O O O O O O O O O O O O O O O Hf O O O Hf O O O Hf O O Hf O Hf O O O O Hf O O O Hf O O Hf O O Hf Hf Hf O O O Hf O Hf O O O O O Hf Hf Hf Hf O O O Hf Hf O O Hf O O O Hf Hf Hf O Hf O O O Na Na Ca O Ca Ca Ca O O O Ca Ca O O O", "tags": "001111000001101110010001101001100011101001111100110101001111100011011110122121111112121212212111211222211221211221212212121221111222122211212221111111111111111", "positions_angstrom": [[3.377, 3.662, 6.084], [4.443, 4.417, 7.067], [6.827, 6.137, 9.289], [5.524, 1.729, 14.722], [0.078, 4.869, 14.227], [4.701, 4.873, 13.322], [4.053, 10.207, 8.532], [3.452, 9.07, 7.529], [10.32, 10.194, 5.897], [0.429, 7.787, 7.18], [9.6, 4.135, 7.395], [1.779, 9.016, 13.889], [5.061, 0.42, 9.656], [0.727, 4.237, 5.44], [10.168, 4.769, 12.728], [5.445, 2.0, 9.358], [0.548, 7.268, 11.565], [1.226, 7.245, 8.529], [0.24, 4.218, 8.514], [5.253, 2.232, 13.168], [5.361, 7.169, 7.012], [0.87, 9.965, 8.352], [9.397, 2.346, 5.406], [8.134, 6.857, 12.105], [0.469, 1.476, 10.304], [4.699, 8.564, 6.625], [8.33, 1.902, 10.7], [9.644, 3.925, 5.808], [10.428, 0.563, 9.027], [1.546, 7.99, 12.641], [9.178, 10.249, 9.652], [4.219, 6.012, 6.945], [7.773, 5.666, 8.039], [6.551, 6.678, 6.02], [0.101, 9.928, 16.136], [10.083, 3.146, 12.298], [10.018, 3.824, 9.864], [0.819, 9.331, 6.852], [6.239, 8.498, 15.673], [2.749, 7.837, 8.367], [1.814, 3.294, 6.286], [0.642, 5.645, 11.727], [2.76, 2.964, 13.207], [0.416, 8.849, 14.912], [8.254, 6.444, 16.242], [4.224, 3.492, 12.755], [6.019, 4.172, 6.675], [0.948, 5.666, 8.625], [7.917, 0.252, 10.575], [6.596, 10.327, 9.688], [9.992, 1.498, 7.774], [9.55, 7.687, 11.993], [1.41, 1.772, 5.876], [5.064, 3.518, 9.778], [2.364, 9.515, 6.401], [7.235, 5.285, 6.53], [1.98, 10.527, 13.444], [1.161, 0.629, 16.113], [0.829, 7.742, 10.043], [9.793, 2.571, 10.827], [6.805, 7.13, 16.337], [4.112, 3.984, 8.592], [5.928, 7.349, 8.54], [10.37, 1.303, 6.192], [6.162, 4.733, 9.863], [0.437, 9.415, 17.649], [1.483, 3.366, 7.884], [7.743, 10.225, 12.041], [4.325, 0.154, 11.034], [8.607, 5.292, 12.439], [4.172, 3.39, 11.11], [8.346, 4.826, 5.413], [10.303, 1.655, 18.14], [3.377, 5.812, 21.867], [10.376, 0.562, 21.864], [8.562, 1.854, 20.013], [6.876, 8.34, 21.677], [8.695, 4.42, 19.897], [3.949, 7.757, 17.778], [3.485, 8.778, 19.559], [5.13, 7.194, 20.043], [1.613, 1.857, 20.02], [3.433, 10.145, 17.711], [10.377, 4.338, 23.253], [1.675, 9.758, 19.756], [8.625, 3.045, 23.624], [1.462, 4.337, 19.807], [1.626, 1.675, 22.147], [3.003, 8.465, 14.832], [5.125, 8.297, 23.632], [3.377, 4.337, 23.25], [3.567, 4.925, 18.58], [5.128, 1.674, 22.147], [8.774, 9.702, 19.411], [1.733, 7.196, 19.875], [7.233, 2.276, 17.845], [3.375, 3.086, 21.664], [8.424, 0.69, 17.984], [5.096, 2.428, 19.816], [1.63, 5.485, 23.684], [3.376, 0.559, 21.861], [8.626, 6.93, 22.164], [1.626, 3.044, 23.618], [1.986, 5.811, 16.486], [1.457, 5.752, 18.341], [8.627, 10.741, 23.681], [10.377, 5.814, 21.871], [6.839, 8.85, 19.548], [10.375, 9.594, 23.26], [1.637, 0.678, 18.234], [5.536, 6.103, 16.316], [5.126, 3.044, 23.619], [10.369, 3.09, 21.666], [8.602, 5.876, 18.466], [5.127, 5.484, 23.682], [10.472, 8.502, 19.502], [10.367, 8.341, 21.678], [8.624, 8.298, 23.639], [2.911, 2.241, 17.829], [6.875, 3.088, 21.664], [6.885, 7.443, 18.012], [8.626, 1.678, 22.15], [7.025, 3.21, 19.581], [5.128, 6.926, 22.16], [6.878, 4.337, 23.252], [6.682, 10.162, 17.993], [5.096, 9.785, 19.975], [10.312, 7.045, 18.082], [4.292, 9.071, 16.17], [3.376, 9.593, 23.256], [6.878, 5.813, 21.869], [1.628, 10.74, 23.678], [10.291, 3.177, 19.509], [5.125, 10.74, 23.679], [1.624, 8.298, 23.631], [8.628, 5.486, 23.685], [5.077, 6.129, 18.35], [3.163, 3.202, 19.562], [6.876, 9.592, 23.258], [10.222, 4.595, 17.949], [1.626, 6.927, 22.161], [6.877, 0.56, 21.864], [3.374, 8.338, 21.676], [8.627, 7.201, 20.013], [5.805, 8.816, 11.66], [7.576, 3.056, 13.184], [3.826, 5.012, 15.307], [9.037, 10.302, 16.147], [5.112, 1.371, 17.644], [7.692, 9.736, 14.198], [2.617, 1.754, 15.04], [7.205, 7.599, 13.136], [4.745, 2.806, 15.67], [7.502, 6.84, 10.565], [2.549, 1.24, 11.684], [-0.007, 6.455, 15.625], [7.06, 1.38, 14.808], [4.656, 0.348, 15.222], [6.655, 4.927, 18.6]]}, "run_times": ["melt and quench of 2 cells with the learned potential PET-MAD, 64 runs (159 atoms): 2,047 to 5,089 s each on 4 vCPUs (AMD EPYC, Intel Xeon).", "r²SCAN relaxation, 128 runs (159 atoms): 94 to 1,174 s each on 16 vCPUs (AMD EPYC, Intel Xeon).", "HSE06 single point, 4 runs (159 atoms): 416 to 817 s each on 16 vCPUs (AMD EPYC, Intel Xeon)."]}